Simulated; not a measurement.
{"formula": "CaB2O4", "space_group": "Pbcn", "property": "refractive index and optical absorption", "method": {"name": "r²SCAN by independent particles, moved to HSE06's gap, without excitons, local fields, phonons or spin–orbit coupling", "program": "dft", "known_error": "In our tests on 54 crystals with direct gaps over 1.2 eV, it missed the refractive index measured below the gap by 3% on average, while Abbe numbers were about a quarter too high, and absorption near the edge was often only half the measured."}, "notes": ["The onsets share the error of HSE06's gap. In our tests on 19 crystals other than halides to which it gave over 6 eV, HSE06 missed the measured gap, mostly an edge of absorption, by 0.65 eV on average, and was usually too narrow.", "The remaining notes are on the crystal's structure and ground state.", "A real form can lie above another if it is made at high pressure or temperature. DFT can also misrank two forms, as r²SCAN puts rutile above anatase, and hcp Co above bcc.", "The gap in r²SCAN is typically 20 to 30% too narrow, by our tests."], "caution": "The crystal's structure or ground state is in some doubt; see the notes after the results.", "structure": {"cell": {"a": 11.601, "b": 4.284, "c": 6.19}, "sites": [["Ca", "4c", 0, 0.2258, 0.25], ["B", "8d", 0.1924, 0.3287, 0.6263], ["O", "8d", 0.0864, 0.2278, 0.5906], ["O", "8d", 0.2079, 0.3482, 0.1493]], "relaxed_in": "r²SCAN", "starting_structure": "a measured one from the Crystallography Open Database"}, "values": {"refractive_index_at_long_wavelengths": 1.63, "electronic_permittivity": 2.66, "refractive_index_at_589_nm": 1.64, "refractive_index_at_589_nm_by_polarisation": {"along a": 1.69, "along b": 1.65, "along c": 1.59}, "birefringence_at_long_wavelengths": 0.104, "birefringence_at_589_nm": 0.108, "abbe_number": 71, "onset_of_direct_absorption_at_1_per_μm_eV": 7.4, "onset_above_band_gap_eV": 0.27, "onset_of_direct_absorption_at_10_per_μm_eV": 8.35, "direct_absorption_at_589_nm_per_μm": 0, "efficiency_of_an_ideal_solar_cell_0.5_μm_thick_by_direct_absorption_percent": 0.0}, "ground_state": {"method": "r²SCAN", "program": "dft", "energy_above_hull_meV_per_atom": 22, "magnetic_order": "none"}, "notes_on_the_results": {"notes": ["Every transition is moved up by 1.14 eV, which makes the least direct gap 7.29 eV, as in HSE06. The band gap in HSE06 is 7.13 eV, and without phonons nothing is absorbed between the two.", "The transition across r²SCAN's least direct gap, at Γ, is allowed: its Kane energy 2|p|²/m is 1.48 eV, as a mean over polarisations (0.00 along a, 4.4 along b and 0.00 along c).", "Some polarisation reaches 1 per μm at 7.30 eV, and at 7.84 eV all of them do, a spread of 0.54 eV. By axis, it is first reached at 7.76 eV along a, 7.30 eV along b and 7.84 eV along c.", "Up to 14 eV, the mean ε₂, smoothed, has peaks of 3.7 at 10.4 eV and 3.3 at 11.8 eV.", "The remaining notes are on the crystal's structure and ground state.", "The crystal lies 22 meV per atom above another structure of this formula, a measured one (COD 9009534) in space group Pccn."]}, "run_times": {"this_property": ["HSE06 single point with band energies (28 atoms, 30 k-points, bands at 2 k-points): 24 s on 16 vCPUs (AMD EPYC).", "r²SCAN single point with independent-particle optics, 2 runs (28 atoms, 60 k-points): 20 s (1 k-point for the optics, 72 empty bands) and 7.0 min (97 empty bands) on 4 vCPUs (AMD EPYC).", "Together these used 36 vCPU-minutes."]}}